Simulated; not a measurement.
{"formula": "HgCdTe2", "space_group": "R3m", "property": "surface energy and band edges", "of": {"face": "(0 1 -1 8)", "terminations": ["HgCdTe2, with HgCdTe2 at 2.30 Å beneath it as cut", "HgCdTe2, with HgCdTe2 at 2.30 Å beneath it as cut"]}, "method": {"name": "r²SCAN+rVV10 on a slab, with HSE06 for the band edges that are marked so", "program": "dft", "known_error": "In our tests on ten faces, ionisation energies were on average 0.4 eV off in HSE06 and 0.8 in r²SCAN, and up to 1.1 and 1.7 too low (MgO), and seven faces' affinities 0.3 and 0.4 eV off on average, and up to 0.9 and 1.2; the surface energy is untested."}, "notes": ["The cut breaks 3.3 Cd–Te (2.82 Å) and 3.3 Hg–Te (2.83 Å) bonds per nm², for the two new faces together.", "The slab's two sides end in the same planes, but their atoms may lie differently, so its energy and stress are their means, and any pair of numbers has one for each.", "The slab is bare and stoichiometric. A learned potential (PET-OMat) chose its cut and starting positions, from which r²SCAN+rVV10 relaxed it, with its middle held. A reconstruction may have been missed.", "The remaining notes are on the crystal's structure and ground state.", "With spin–orbit coupling a gap in r²SCAN+rVV10 is usually too narrow, so it needn't be nearer the real one than the gap without."], "caution": "Some of these results are doubtful; see the notes after them.", "structure": {"cell": {"a": 4.615, "c": 22.558}, "sites": [["Hg", "3a", 0, 0, 0], ["Cd", "3a", 0, 0, 0.4997], ["Te", "3a", 0, 0, 0.1255], ["Te", "3a", 0, 0, 0.6249]], "relaxed_in": "r²SCAN+rVV10", "starting_structure": "a calculated one from the Materials Project", "slab": {"atoms": 40, "thickness_A": 23.0, "surface_cell": {"a": 4.61, "b": 13.04, "gamma": 90.0}}}, "values": {"mean_surface_energy_J_per_m2": 0.31, "ionisation_energy_eV": [5.19, 5.23], "electron_affinity_eV": [5.02, 5.06], "ionisation_energy_hse06_eV": [5.41, 5.45], "electron_affinity_hse06_eV": [4.82, 4.86], "mean_tensile_surface_stress_averaged_over_directions_N_per_m": 0.4, "outer_atoms_move_out_from_slab_middle_A": [{"Cd": -0.63, "Te": 0.24, "Hg": -0.61}, {"Cd": -0.61, "Te": 0.24, "Hg": -0.64}]}, "ground_state": {"method": "r²SCAN+rVV10", "program": "dft", "energy_above_hull_meV_per_atom": 4, "magnetic_order": "none"}, "notes_on_the_results": {"notes": ["The values leave out spin–orbit coupling, which takes the crystal's gap from 0.17 to 0.00 eV, and can move both band edges. If it inverts the bands, the real face may have states that cross the gap.", "Another cut of this face gives 0.36 J/m², as the mean of its two sides.", "The remaining notes are on the crystal's structure and ground state.", "In r²SCAN+rVV10, a gap as narrow as this crystal's is often half the real one, or less."]}, "run_times": {"this_property": ["The learned potential PET-OMat, first guess at the structure, which DFT may not use (4 atoms): 8 s on 4 vCPUs (AMD EPYC).", "The learned potential PET-OMat, screening and relaxations of candidate slabs, 3 runs (at most 128 atoms): from 27 s (1 face) to 3.0 min (12 faces) on 16 vCPUs (AMD EPYC), summing to 4.2 min.", "r²SCAN+rVV10 relaxation in a fixed cell, 8 runs (cell with vacuum): from 41 s (28 atoms, 9 k-points, 5 steps) to 3.1 min (56 atoms, 9 k-points, 7 steps) on 16 vCPUs (AMD EPYC), summing to 12 min.", "r²SCAN+rVV10 single point, 18 runs: from 14 s (8 atoms, 176 k-points) to 4.1 min (56 atoms, 36 k-points, cell with vacuum) on 16 vCPUs (AMD EPYC), summing to 21 min.", "r²SCAN+rVV10 single point, 2 runs (4 atoms): 19 s (240 k-points) and 24 s (315 k-points) on 4 vCPUs (AMD EPYC).", "r²SCAN+rVV10 single point with band energies, 4 runs (cell with vacuum): from 2.1 min (40 atoms, 16 k-points, bands at 20 k-points) to 4.3 min (56 atoms, 16 k-points, bands at 14 k-points) on 16 vCPUs (AMD EPYC), summing to 11 min.", "r²SCAN+rVV10 single point with band energies, 2 runs (4 atoms, bands at 1 k-point): 5 s (108 k-points) and 7 s (196 k-points) on 4 vCPUs (AMD EPYC).", "HSE06 single point (4 atoms, 108 k-points): 10 s on 16 vCPUs (AMD EPYC).", "HSE06 single point with band energies (4 atoms, 108 k-points, bands at 3 k-points): 26 s on 16 vCPUs (Intel Xeon).", "HSE06 single point, 3 runs (28 atoms, cell with vacuum): from 22 min (9 k-points) to 34 min (8 k-points) on 16 vCPUs (AMD EPYC), summing to 86 min.", "HSE06 single point (40 atoms, 4 k-points, cell with vacuum): 29 min on 32 vCPUs (AMD EPYC).", "Together these used 51 vCPU-hours.", "These runs were for 4 cuts of its faces together."]}}